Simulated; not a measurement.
{"formula": "ZnMn2GaO6", "space_group": "P1", "property": "lattice thermal conductivity", "of": {"temperature_K": 300}, "method": {"name": "the phonons' Boltzmann equation with three-phonon, four-phonon and isotope scattering but none by spins, and wave-like tunnelling between branches, on forces from r²SCAN+U", "program": "The DFT code, phono3py 4.13 and FourPhonon 1.3, with our own scripts for the force constants", "known_error": "In our test of r²SCAN near 300 K on 44 crystals that are bonded in three dimensions, it lay typically 13% above single crystals' measured values and 50% above polycrystals', and one in ten was off by a factor of 2. None of those was a metal or a magnet, or held hydrogen."}, "notes": ["The crystal is taken as perfectly ordered, and any mixing of its elements on one kind of site, as in a solid solution, would usually lower the conductivity, and greatly if their masses differ widely.", "The conductivity is a mean over directions, for the perfect lattice as it is at 0 K, whether or not that survives to this temperature.", "The force constants were fitted to the forces in 296 randomly displaced supercells, without the long-range forces of Born charges, for which the crystal's gap in r²SCAN+U is too narrow.", "The forces are those of the ferromagnetic state that was calculated, at 0 K. Heat that the spins carry is left out, and so is their scattering of phonons. That scattering would lower the lattice's part, above all where the spins are disordered. In our test at 300 K, MnF₂, MnO and MnTe, and NiO and Fe₂O₃ with a U, came out at 0.7 to 1.4 times their measured conductivities, but Cr₂O₃ at 3.4 times.", "The strongest bonds set the cubic forces' share, which says little of a loosely held atom.", "The carriers' medians are weighted by the heat that each mode carries, and that of the free path needn't be the product of the other two. These medians follow whichever modes still carry the heat, so more scattering can raise them.", "Branches are counted from the lowest at each wavevector.", "The phonons' mesh has 891 wavevectors, and a listed mode's share of the heat is that of all its equivalent wavevectors together. The modes nearest Γ also stand for the longer waves that the mesh misses, so their shares, and those of the lowest frequencies, depend on the mesh.", "Tunnelling between branches is in the conductivity, and is left out of the shares of the heat and of the medians.", "An element's sites are numbered in the order in which the structure lists them.", "The heat capacity and the diffusivity too are the vibrations' alone.", "Wavevectors q are in the reciprocal axes of the conventional cell.", "The remaining notes are on the crystal's structure and ground state.", "In our tests on oxides, the gap in r²SCAN with a U missed measured ones by 0.5 eV on average, and was about as often too wide as too narrow.", "r²SCAN+U can choose the wrong magnetic order, or give one to a crystal that really has none."], "values": {"conductivity_W_per_m_K": 8.8, "conductivity_by_axis_W_per_m_K": {"a": 9.3, "b": 9.6, "c": 8.6}, "principal_conductivities_W_per_m_K": [7.5, 9.1, 9.7], "isotopically_pure_conductivity_W_per_m_K": 8.9, "conductivity_in_100_nm_grains_W_per_m_K": 5.3, "conductivity_by_axis_within_one_100_nm_grain_W_per_m_K": {"a": 5.5, "b": 5.8, "c": 5.2}, "frequency_below_which_heat_is_carried_in_100_nm_grains_cm-1": {"50%": 92, "90%": 237}, "percent_of_heat_by_the_lowest_three_branches_in_100_nm_grains": 76, "lattice_thermal_diffusivity_mm2_per_s": 2.8, "isochoric_heat_capacity_MJ_per_m3_K": 3.18, "heat_carriers": {"median_free_path_nm": 57, "median_speed_km_per_s": 3.8, "median_lifetime_ps": 13, "percent_of_heat_capacity_that_carries_half_the_heat": 0.49}, "frequency_below_which_heat_is_carried_cm-1": {"50%": 67, "90%": 183}, "percent_of_heat_by_frequency_cm-1": {"0 to 50": 21, "50 to 100": 52, "100 to 150": 16, "150 to 200": 4, "200 to 250": 4, "250 to 300": 2, "over 300": 3}, "percent_of_heat_by_branch": {"1": 24, "2": 34, "3": 27, "4": 3, "5": 1, "6": 1, "7 to 30": 9}, "modes_that_carry_the_most_heat": [{"branch": 3, "at": "q = (1/11, −1/9, 0)", "equivalent_wavevectors": 2, "frequency_cm-1": 67, "speed_km_per_s": 7.7, "lifetime_ps": 33, "percent_of_heat": 4.1}, {"branch": 3, "at": "q = (1/11, 0, 0)", "equivalent_wavevectors": 2, "frequency_cm-1": 55, "speed_km_per_s": 7.4, "lifetime_ps": 41, "percent_of_heat": 4.1}, {"branch": 3, "at": "q = (0, 0, 1/9)", "equivalent_wavevectors": 2, "frequency_cm-1": 58, "speed_km_per_s": 7.0, "lifetime_ps": 37, "percent_of_heat": 3.7}, {"branch": 3, "at": "q = (0, 1/9, −1/9)", "equivalent_wavevectors": 2, "frequency_cm-1": 67, "speed_km_per_s": 7.3, "lifetime_ps": 25, "percent_of_heat": 2.8}, {"branch": 1, "at": "q = (0, 1/9, 0)", "equivalent_wavevectors": 2, "frequency_cm-1": 38, "speed_km_per_s": 3.9, "lifetime_ps": 65, "percent_of_heat": 1.9}, {"branch": 1, "at": "q = (1/11, 0, −1/9)", "equivalent_wavevectors": 2, "frequency_cm-1": 32, "speed_km_per_s": 3.9, "lifetime_ps": 59, "percent_of_heat": 1.7}, {"branch": 2, "at": "q = (1/11, −1/9, 1/9)", "equivalent_wavevectors": 2, "frequency_cm-1": 40, "speed_km_per_s": 4.0, "lifetime_ps": 54, "percent_of_heat": 1.7}, {"branch": 1, "at": "q = (1/11, −1/9, 1/9)", "equivalent_wavevectors": 2, "frequency_cm-1": 35, "speed_km_per_s": 4.2, "lifetime_ps": 48, "percent_of_heat": 1.6}], "heat_capacity_weighted_anharmonic_linewidth_percent_of_frequency": 1.8, "cubic_forces_at_classical_thermal_displacements_percent_of_harmonic": 15, "four_phonon_percent_of_heat_carrying_phonons_scattering": 6, "tunnelling_percent_of_conductivity": 4}, "structure": {"cell": {"a": 4.926, "b": 5.023, "c": 5.25, "alpha": 116.25, "beta": 89.98, "gamma": 118.61}, "sites": [["Zn", "1a", 0, 0, 0], ["Mn", "1a", 0.2701, 0.5363, 0.8354], ["Mn", "1a", 0.7782, 0.5542, 0.3584], ["Ga", "1a", 0.4775, 0.9546, 0.4499], ["O", "1a", 0.0602, 0.7175, 0.1374], ["O", "1a", 0.1692, 0.7248, 0.6263], ["O", "1a", 0.4066, 0.4644, 0.1389], ["O", "1a", 0.5422, 0.4151, 0.6179], ["O", "1a", 0.6732, 0.0879, 0.1572], ["O", "1a", 0.8593, 0.0189, 0.6206]], "relaxed_in": "r²SCAN+U (U = 1.7 eV on Mn)", "starting_structure": "a calculated one from the Alexandria database"}, "ground_state": {"method": "r²SCAN+U", "program": "dft", "energy_above_hull_meV_per_atom": 56, "magnetic_order": "ferromagnetic"}, "notes_on_the_results": {"notes": ["The direction of the lowest principal value lies 17° from the normal to a and b.", "The conductivity would be 7% higher without four-phonon scattering, and 1% lower in the relaxation-time approximation.", "Our own correction for the longest sound waves, which phono3py's mesh samples poorly, gives 17% of the conductivity.", "The grains' walls are taken to scatter every phonon. The conductivity in grains includes 0.36 W/(m K) of tunnelling, which was calculated again with the walls' scattering added to the modes' widths. The values by axis within one grain include tunnelling.", "Tunnelling isn't calculated again for the mean values without four-phonon scattering and with one isotope of each element, but is held at 0.35 W/(m K).", "By the fitted force constants, the lowest optical mode at Γ is 130 cm⁻¹, with 70% of its kinetic energy on Zn, 12% on Ga and 10% on Mn; and the lowest mode of the waves that double the cell, at q = (0, 0, 1/2), is 94 cm⁻¹, with 34% of its kinetic energy on Ga, 28% on O, 21% on Mn (20% on Mn2) and 17% on Zn. A mode can be low because its atoms are heavy, so these shares needn't show which atom is held most loosely.", "A separate calculation of its harmonic spectrum, by frozen waves, found no imaginary mode at its own wavevectors.", "The remaining notes are on the crystal's structure and ground state.", "The gap depends on the magnetic order: on the k-points of the final runs in r²SCAN+U, an order with opposed spins at +9.2 meV per Mn has a gap about 0.5 eV wider than the given order's."]}, "run_times": {"this_property": ["Drawing of randomly displaced supercells: 3 s on 4 vCPUs (AMD EPYC).", "r²SCAN+U single point, 300 runs (spin-polarised): from 15 s (30 atoms, 50 k-points) to 2.9 min (50 atoms, 45 k-points) on 16 vCPUs, summing to 3.5 h.", "phono3py and FourPhonon, phonon Boltzmann transport with three-phonon scattering and randomly sampled four-phonon processes, after a fit of force constants to given forces (10 atoms, 891 three-phonon q-points): 14 min on 16 vCPUs (Intel Xeon).", "Together these used 60 vCPU-hours."]}}